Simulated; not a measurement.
{"film": "amorphous In–Ga–Zn oxide (In:Ga:Zn = 3:2:1)", "defect": "two H in an oxygen vacancy", "series": "Pairs of H in oxygen vacancies in amorphous In–Ga–Zn oxide (In:Ga:Zn = 3:2:1), from site to site", "method": "Plane-wave PAW DFT in our DFT code, at the one k-point (¼, ¼, ¼) and at the film's own fixed lattice. r²SCAN found the structures, with the middle of a smooth cutoff at 330 eV in the searches and then at 540 eV. HSE06, DD-PBE0 and HISS are single points at those structures, at 510 eV. DD-PBE0 has 1/ε∞ = 0.267 of exact exchange, by the film's calculated ε∞, and HISS is a double range-separated hybrid. An even number of electrons was relaxed without spin, and then tested for a lower magnetic state in r²SCAN, but in the hybrids only at saddles with a narrow gap. \"HSE06, relaxed\" is no single point, but has each structure converged again in HSE06. At each charge DFT relaxed starting structures about the site, and for a full shell that stayed there a learned potential proposed more. The lowest form at the site was taken, which needn't be the lowest in the cell. Where hops were searched, it then settled, step by step, into any lower minimum that it reaches with its electrons kept, either over less than 0.2 eV or, if that minimum is no hop away, by a way no higher than its lowest hop. Values are for the settled form unless they say otherwise. At charge 0 only forms with both H on metals were searched, and others may lie lower. At +2, which was searched less widely, the pair is H₂, or one H on metal with a hydroxyl near it. A formation energy has the Fermi level at the conduction edge, counts O from ½O₂ and H from ½H₂ at rest, and has Kumagai and Oba's correction for a charge's images. A level (q/q′) is the Fermi level at which those charges tie. Levels are counted from the same method's conduction edge in the perfect cell, with its atoms at rest, so a negative one is in the gap and a positive one in the band. That edge is at Γ, from a 2×2×2 mesh. Electrons that spread over more than a quarter of the atoms are the band's, and give no value. Atoms' shares and charges, lengths and harmonic wavenumbers are r²SCAN's. A free energy adds the ideal gas and three modes for each atom that comes or goes, and no other change in the film's vibrations or edges. To see whether the glass itself had relaxed, each full shell's form was undone, with any missing O put back in the best of up to 25 holes. A form one hop away wasn't, and may include such a gain. It's the end of one of the lowest few hops, and others may end lower. In, Ga and Zn count as bonded to O within 2.65, 2.35 and 2.5 Å, and to H within 2.45, 2.2 and 2.25. A bond to O is broken or made if it passes that by 0.15 Å on both sides. Coordinates are in Å from the O, the vacant site, the H or the middle of two H.", "film's_making": "The film is modelled by 8 cubic, periodic and stoichiometric cells of 174 atoms, with no surface and no hydrogen of their own. A learned potential cooled each from a melt, at 10 K/ps from 1,900 to 700 K, at no pressure. r²SCAN relaxed the cells to zero pressure, though a cube keeps a shear stress of about 1 GPa, and aged them: it put a vacancy (neutral, and +2) or a proton at each O, or a hydride beside each metal atom, relaxed, undid that and relaxed again, and kept any form that was over 0.04 eV lower with no O–O or metal–metal bond. A wider search can still find lower ones. A sputtered or ALD film isn't made so, and its structure may differ.", "known_errors": "At 34 sites r²SCAN's search was repeated with twice the effort and another seed. Of their 60 forms, 49 kept their energy within 0.05 eV. Seven came out lower, by up to 0.4 eV (about 30% of r²SCAN's gap), and four higher, by up to 0.75. Forms in five compositions were relaxed again in cells eight times as large, in r²SCAN at the lower cutoff and with no new search. Some bare vacancies then gave their electrons to the band, and fell by 0.4 to 1.5 eV (30% of r²SCAN's gap or more), so the small cell can hold forms that a film wouldn't. They were all three neutral ones whose filled level lay within 0.3 eV of the conduction edge, three of 13 from there to 0.7, and seven of nine at +1 within 0.6, but none of 13 deeper forms. With electrons kept at the defect, 39 levels moved by 0.05 eV (root mean square; 4% of that gap), and 81 formation energies by 0.06, but 20 others, in which more than five atoms move over 0.5 Å, by 0.18 (15%). At the same structures, 16 r²SCAN levels differed in VASP by 0.04 eV, and 40 formation energies by 0.07 (root mean squares; 3 and 5% of the gap). From each method's conduction edge, 29 levels lay on average 0.57 eV higher in r²SCAN than in the RPA with G₀W₀'s edge, and 0.40 higher in HSE06 (19 and 14% of G₀W₀'s gap). DD-PBE0's and HISS's differed from the RPA's by 2 and 5% of it (root mean squares), though their gaps are 17% wider.", "lab_check": "We found no measured thermodynamic level or formation energy of this defect in an amorphous film, so those and their trends with composition are unchecked. HSE06's gap of amorphous InGaZnO₄ is 21% under measured ones, and DD-PBE0's and HISS's are 8 to 9% over.", "cell": {"atoms": "In36 Ga24 Zn12 O102", "side_Å": 13.07, "film's_density_g/cm³": 6.15}, "site": "cell 1, site 157 (In2GaZn), an O that was chosen at random, apart from its cell's others", "that_O_in_the_perfect_film": {"its_metals_(and_how_many_O_each_has)": "Ga at 1.88 Å (4 O), Zn at 1.98 Å (4 O), In at 2.36 Å (5 O), In at 2.58 Å (5 O)", "Bader_charge_e": -1.29, "electron's_potential_energy_over_the_mean_at_O_eV": -0.31, "atoms_within_3.5_Å_xyz": "O 0.00 0.00 0.00; Ga -1.65 0.82 0.38; Zn 0.67 0.31 -1.84; In -0.10 -2.24 0.74; In 1.91 1.43 0.99; O 2.28 1.43 -1.04; O -1.98 0.74 2.19; O -1.92 2.31 -0.69; O -1.58 -0.64 -2.61; O 1.79 -2.02 1.56; O -2.10 -2.33 0.36; O 1.13 1.05 2.78; O -0.60 -1.72 2.73; O -3.33 0.08 -0.11; O 1.25 -1.27 -2.88; O -0.01 1.64 -3.09"}, "cell's_gap_eV": {"r²SCAN": 1.32, "HSE06": 2.41, "DD-PBE0": 3.26, "HISS": 3.31, "HSE06, relaxed": 2.5}, "calculated_static_permittivity_in_the_correction": 14.0, "charges": [{"charge": "+2", "starting_structures": "31, of which 2 went to another place or bonding", "hydrogen_is": "one H on metal and a hydroxyl", "hydrogen": [{"nearest_O_Å": 2.762, "its_metals": "Ga at 1.61 Å (3 O), Zn at 2.19 Å (4 O)", "other_H_Å": 2.726, "Bader_charge_e": -0.45}, {"nearest_O_Å": 1.008, "next_O_Å": 1.65, "between_those_O_Å": 2.66, "nearest_O's_metals": "Ga at 1.89 Å (3 O), In at 2.13 Å (6 O)", "other_H_Å": 2.726, "Bader_charge_e": 0.64}], "from_the_chosen_site_Å": 1.25, "film's_change": {"furthest_move": "O by 0.54 Å", "move_over_0.5_Å": "1 O", "bonds_broken": "1 In–O", "bonds_made": "1 Zn–O"}, "H's_wavenumbers_cm⁻¹": [2884, 1652, 1232, 977, 724, 610], "formation_energy_eV": {"r²SCAN": 2.44, "HSE06": 2.54, "DD-PBE0": 3.26, "HISS": 3.36, "HSE06, relaxed": 2.65}, "of_which_the_images'_correction_in_r²SCAN_eV": 0.39, "to_add_for_a_free_energy_eV": {"for its O, against 0.2 bar of O₂": {"100 °C": -0.38}, "for its H, against 0.05 bar of H₂": {"100 °C": 0.73}, "note": "Those two gases can't be in equilibrium together. In H₂, water sets a far lower potential for O, which wasn't calculated."}}, {"charge": "+1", "starting_structures": "2, of which 1 gave electrons to the conduction band", "hydrogen_is": "H₂", "hydrogen": [{"nearest_O_Å": 2.766, "other_H_Å": 0.766, "Bader_charge_e": -0.05}, {"nearest_O_Å": 2.397, "its_metals": "In at 2.45 Å (4 O)", "other_H_Å": 0.766, "Bader_charge_e": -0.01}], "trapped_electrons": {"of_the_highest_filled_level": "Ga with 3 O has 33% (and gains 0.53 e)"}, "from_the_chosen_site_Å": 1.02, "film's_change": {"furthest_move": "Zn by 0.70 Å", "move_over_0.5_Å": "1 Zn and 1 In", "bonds_made": "1 Zn–O"}, "trapped_electrons'_Kohn–Sham_level_eV": {"r²SCAN": -0.27, "HSE06": -0.73, "DD-PBE0": -1.5, "HISS": -1.26, "HSE06, relaxed": -0.85}, "formation_energy_eV": {"r²SCAN": 4.79, "HSE06": 4.85, "DD-PBE0": 5.23, "HISS": 5.39, "HSE06, relaxed": 4.92}, "of_which_the_images'_correction_in_r²SCAN_eV": 0.1}, {"charge": "0", "starting_structures": "39", "hydrogen_is": "two H on metals", "hydrogen": [{"nearest_O_Å": 2.633, "its_metals": "Ga at 1.59 Å (3 O), Zn at 1.94 Å (4 O)", "other_H_Å": 2.236, "Bader_charge_e": -0.44}, {"nearest_O_Å": 2.487, "its_metals": "In at 1.81 Å (4 O), Zn at 1.92 Å (4 O)", "other_H_Å": 2.236, "Bader_charge_e": -0.41}], "from_the_chosen_site_Å": 0.49, "film's_change": {"furthest_move": "In by 0.50 Å"}, "atoms_within_3.5_Å_xyz": "H -0.47 1.00 0.20; H 0.47 -1.00 -0.20; Zn 0.45 0.48 -1.43; In -0.19 -2.14 1.04; Ga -1.93 1.35 0.69; O 2.05 1.66 -0.66; O -1.71 -0.34 -2.24; O 1.05 -1.00 -2.62; O -2.27 -2.02 0.75; In 2.14 2.01 1.38; O 1.68 -1.87 2.10; O -0.19 1.92 -2.66; O -0.74 -1.41 3.01; O 1.09 1.35 2.97; Ga -0.61 -1.72 -2.96; In -3.08 -1.30 -1.01; O -2.18 1.10 2.50", "H's_wavenumbers_cm⁻¹": [1807, 1464, 744, 720, 663, 504], "formation_energy_eV": {"r²SCAN": 3.89, "HSE06": 3.67, "DD-PBE0": 3.66, "HISS": 3.79, "HSE06, relaxed": 3.69}, "a_lower_form_one_hop_away": {"hop": "from two H on metals to one H on metal and a hydroxyl", "barrier_in_r²SCAN_eV": 1.69, "formation_energy_eV": {"r²SCAN": 3.65, "HSE06": 3.36, "DD-PBE0": 3.36, "HISS": 3.57}}, "to_add_for_a_free_energy_eV": {"for its O, against 0.2 bar of O₂": {"100 °C": -0.38}, "for its H, against 0.05 bar of H₂": {"100 °C": 0.59, "250 °C": 0.83}, "note": "Those two gases can't be in equilibrium together. In H₂, water sets a far lower potential for O, which wasn't calculated."}}], "level_(+2/0)_from_the_conduction_edge_eV": {"r²SCAN": 0.73, "HSE06": 0.57, "DD-PBE0": 0.2, "HISS": 0.21, "HSE06, relaxed": 0.52}, "that_level_with_the_lower_forms_one_hop_away_eV": {"r²SCAN": 0.61, "HSE06": 0.41, "DD-PBE0": 0.05, "HISS": 0.11}, "stable_charge_at_the_conduction_edge,_before_any_hop": {"r²SCAN": "+2", "HSE06": "+2", "DD-PBE0": "+2", "HISS": "+2", "HSE06, relaxed": "+2"}, "those_methods_agree_on_it": true, "formation_energy_of_this_site's_vacancy_with_no_H,_before_any_settling_elsewhere,_by_charge_eV": {"+2": {"r²SCAN": 3.95, "HSE06": 4.05, "DD-PBE0": 4.8, "HISS": 5.05, "HSE06, relaxed": 4.15}, "0": {"r²SCAN": 4.28, "HSE06": 4.05, "DD-PBE0": 4.09, "HISS": 4.47, "HSE06, relaxed": 4.07}}, "energy_of_filling_it_from_H₂,_for_each_H,_with_electrons_at_the_conduction_edge_eV": {"from charge 0 to 0": {"r²SCAN": -0.2, "HSE06": -0.19, "DD-PBE0": -0.22, "HISS": -0.34, "HSE06, relaxed": -0.19}, "from charge +2 to 0": {"r²SCAN": -0.03, "HSE06": -0.19, "DD-PBE0": -0.57, "HISS": -0.63, "HSE06, relaxed": -0.23}}, "notes": ["At charge +1, in r²SCAN, the highest filled level lies over the conduction edge or within 0.6 eV of it, so in a larger cell the band may take its electrons."], "note_on_the_runs": "A run of rough relaxations has up to four, with the time of all and the steps of the longest.", "run_times": ["rough r²SCAN relaxations of a search, in our DFT code, 22 runs (174 to 175 atoms): 47 to 486 s each on 8 vCPUs (AMD EPYC).", "relaxations with a learned potential, and not DFT, 2 runs (175 atoms): 7 to 8 s each on one shared H100.", "r²SCAN relaxation and single point, in our DFT code, 3 runs (175 atoms): 163 to 464 s each on 8 vCPUs (AMD EPYC).", "single points in HSE06, DD-PBE0, HISS, with the search for lower states, in our DFT code, 2 runs (175 atoms): 686 to 3,770 s each on 16 vCPUs (AMD EPYC).", "HSE06 relaxation and single point, in our DFT code, 2 runs (175 atoms): 425 to 1,973 s each on 16 vCPUs (AMD EPYC).", "r²SCAN force constants by finite differences, in our DFT code, 3 runs (174 to 175 atoms): 288 to 579 s each on 8 vCPUs (AMD EPYC).", "single points in HSE06, DD-PBE0, HISS, with the search for lower states, in our DFT code, 2 runs (174 to 175 atoms): 38 s each on one H200.", "HSE06 relaxation and single point, in our DFT code, 2 runs (174 to 175 atoms): 20 to 26 s each on one H200.", "the molecule O₂ in each method, in our DFT code (2 atoms): 291 s on 8 vCPUs (AMD EPYC).", "the molecule H₂ in each method, in our DFT code (2 atoms): 179 s on 8 vCPUs (AMD EPYC).", "rough r²SCAN relaxations of a search, in our DFT code (174 atoms): 8 s on one H200.", "r²SCAN relaxation and single point, in our DFT code (174 atoms): 12 s on one H200.", "single points in r²SCAN, HSE06, DD-PBE0, HISS, with the search for lower states, in our DFT code (174 atoms): 121 s on one H200.", "single points in HSE06, with the search for lower states, in our DFT code (174 atoms): 51 s on one H200."]}